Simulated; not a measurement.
{"material": "amorphous SiO₂/largely crystalline HfO₂ with an oxide layer of 75% Al and 25% B", "family": "dipole layers between amorphous silica and largely crystalline hafnia", "design": {"dopant": "Al", "codopant": "B", "share": 25}, "added_cations_1e14_per_cm2": {"Al": 5.44, "B": 1.81}, "method": "Learned potentials made this structure. NEP89 quenched the two films, and PET-MAD relaxed them, and then, with every mass set to 25 u, melted the middle of the stack at 5000 K, held it at 3200 K for 4.5 ps, cooled it to 1400 K in 9 ps and then to 100 K, and relaxed it. r²SCAN at 500 eV (PAW, Γ point, dipole correction) then relaxed it for up to 12 steps, towards 0.12 eV/Å. Atoms tagged 0 stayed where the potentials put them, and those tagged 2 moved as one body. The undoped stacks' and crystalline oxides' values were calculated beforehand in the DFT code, with the same PAW files. A threshold shift is the vacuum step of a blank, which is the same stack with a layer of HfO₂, less this stack's.", "check_against_measurements": "This method missed its check: for six elements, differences between mean shifts were 0.32 V off, where 0.25 was allowed and predicting no change gives 0.44. That supports a large change's direction, and not its size. The other quantities are unchecked. Measured with Al alone, in other stacks: +40 mV for each 10¹⁴/cm² (Suarez-Segovia et al., IEEE Electron Device Letters), and +0.12 V for 0.56 nm of its oxide (Zheng et al., IEEE Transactions on Electron Devices, 2022). No measured shift was compared for B.", "limits": "There is no silicon channel, gate metal or fixed charge, and the layer was put at the interface by hand. The potentials have no explicit long-range electrostatics. PET-MAD's energies favour large dipoles more than r²SCAN's do, so it probably exaggerates differences between layers. The slab's free faces can set its gap. The melt's height is fixed by an assumed volume for each oxide, which the added thickness mostly repeats.", "note": "This is one small glass. Its step scatters from glass to glass by 0.6 to 1.2 V, depending on the layer, so only the mean of many is a prediction. A state's shares are as the DFT code divides it among the atoms, and another division would give other shares.", "zero_of_the_shifts": "The blank only adds HfO₂ to HfO₂, which should shift nothing, yet its vacuum step lies 0.26 ± 0.05 V from that of the stack with no layer, for an unknown cause. So the zero of these shifts is unsure by about that much, and those from the blank were mostly more negative than the measured ones.", "threshold_shift_of_all_cells_V": {"mean": 0.13, "standard_error": 0.077, "cells": 128, "mean_from_the_stack_with_no_layer": 0.394}, "r2SCAN": {"vacuum_step_hafnia_less_silica_eV": -1.633, "slab_gap_eV": 3.971, "highest_filled_state_shares": {"O": 0.96, "Si": 0.0, "Hf": 0.04, "Al": 0.0, "B": 0.0}, "lowest_empty_state_shares": {"O": 0.44, "Si": 0.0, "Hf": 0.56, "Al": 0.0, "B": 0.0}, "threshold_shift_V": -0.221, "largest_force_left_eV_per_angstrom": 0.083, "dopants": {"Al": {"effective_coordination_number": 4.13, "oxygen_bond_angstrom": 1.792, "share_of_its_oxygens_on_Si": 0.15, "share_of_its_oxygens_on_Hf": 0.75}, "B": {"effective_coordination_number": 2.95, "oxygen_bond_angstrom": 1.383, "share_of_its_oxygens_on_Si": 0.17, "share_of_its_oxygens_on_Hf": 0.67}}, "Si_O_Si_bridges": 45, "oxygens_on_one_Si": 6, "O_O_bonds": 0}, "structure_from_the_learned_potentials": {"cell_angstrom": [10.5, 10.5, 28.0], "elements": "O O O O O O O O O O Si O O Si O Si O Si Si Si O O Si O Si Si O O O O O O O O O Si Si Si Si O O O O Si Si Si Si O O O O O O Si O Si Si Si O Si Si O O O Si O O O O O O O Hf O O Hf O O O Hf Hf O Hf O Hf Hf Hf Hf O Hf O O Hf O O O Hf Hf Hf O O O O O O O O O O O O Hf Hf O Hf Hf O O O Hf O O Hf O O O O O Hf O O O O O O Hf O O Hf O O O O Hf O Al O Al O Al O O O B O O O B O Al Al Al O O", "tags": "00000010100110011001011100111000000101111111001101010010101110101011111111121122221111221121212211222221111222121122121111112121212212212211222211111111111111111111", "positions_angstrom": [[5.554, 1.892, 6.04], [6.562, 4.452, 5.532], [10.26, 9.547, 7.477], [0.335, 1.472, 8.596], [4.855, 10.169, 7.404], [3.696, 0.195, 5.064], [9.696, 4.532, 11.392], [0.95, 10.071, 5.15], [10.24, 6.646, 12.849], [6.982, 8.707, 7.505], [5.445, 3.518, 6.334], [1.403, 7.841, 14.99], [4.921, 1.355, 10.948], [2.313, 3.588, 5.968], [0.058, 5.784, 7.743], [3.502, 7.221, 9.477], [2.191, 4.886, 12.582], [0.138, 5.9, 6.128], [1.889, 1.726, 8.2], [4.364, 8.297, 11.993], [4.656, 7.613, 8.309], [2.045, 7.101, 8.773], [2.33, 8.7, 13.939], [7.939, 3.771, 9.543], [2.177, 0.62, 5.524], [10.296, 10.442, 8.806], [7.537, 3.386, 12.279], [1.504, 9.141, 12.625], [9.258, 2.049, 10.906], [8.821, 9.131, 5.446], [3.919, 3.954, 5.876], [5.776, 3.847, 7.924], [0.394, 7.495, 5.778], [2.238, 0.575, 7.132], [6.264, 9.827, 5.264], [5.791, 0.007, 11.097], [7.304, 8.705, 5.892], [3.355, 1.727, 10.813], [0.788, 6.115, 9.145], [9.219, 4.128, 14.596], [8.862, 10.404, 9.551], [6.234, 5.579, 9.924], [3.464, 8.382, 10.625], [2.625, 4.746, 11.034], [7.601, 5.665, 5.974], [6.919, 4.729, 8.728], [8.801, 0.527, 11.061], [4.961, 9.763, 12.271], [7.612, 5.646, 7.596], [3.659, 5.865, 10.404], [9.173, 5.46, 5.527], [9.996, 10.477, 12.02], [2.057, 3.175, 7.515], [10.387, 9.056, 5.934], [0.872, 9.849, 9.944], [5.102, 0.3, 5.92], [6.365, 6.04, 11.478], [5.566, 8.991, 8.27], [1.409, 4.83, 9.939], [1.052, 10.232, 11.529], [8.544, 3.463, 11.03], [7.103, 7.134, 5.437], [5.676, 7.474, 11.644], [1.957, 2.213, 5.101], [9.525, 6.134, 11.503], [1.336, 4.87, 5.618], [5.86, 9.625, 9.735], [7.942, 6.394, 11.699], [3.328, 3.301, 11.065], [10.193, 6.786, 10.163], [3.003, 1.48, 9.284], [7.301, 0.313, 11.618], [3.495, 9.135, 19.064], [3.418, 1.287, 16.21], [10.446, 0.678, 16.619], [1.355, 7.232, 21.404], [6.32, 3.752, 15.04], [8.211, 2.49, 19.274], [8.355, 5.866, 22.88], [10.105, 4.567, 22.509], [4.857, 1.983, 21.407], [4.857, 5.864, 22.876], [10.056, 2.371, 15.26], [8.427, 7.486, 19.39], [10.06, 3.723, 19.037], [10.271, 6.121, 14.706], [6.603, 9.816, 22.506], [6.608, 4.57, 22.507], [1.222, 2.444, 14.319], [6.591, 4.112, 19.15], [6.604, 8.343, 21.114], [8.471, 10.426, 17.809], [1.354, 1.981, 21.408], [2.949, 3.365, 17.521], [1.354, 8.672, 22.929], [8.353, 0.614, 22.884], [4.87, 6.854, 17.109], [1.721, 1.536, 17.546], [10.103, 9.818, 22.507], [3.106, 3.093, 21.123], [10.105, 3.093, 21.121], [8.352, 8.673, 22.926], [4.858, 3.423, 22.933], [1.005, 2.139, 19.274], [1.316, 4.89, 15.198], [2.84, 6.009, 17.18], [6.789, 7.536, 17.121], [4.852, 0.614, 22.879], [10.105, 8.343, 21.117], [3.105, 8.344, 21.117], [2.98, 10.012, 14.682], [8.354, 7.231, 21.402], [4.872, 2.824, 16.426], [5.616, 2.422, 18.535], [4.854, 7.232, 21.402], [3.106, 4.567, 22.509], [3.566, 8.418, 17.108], [1.356, 5.862, 22.877], [6.386, 1.275, 16.597], [6.771, 0.72, 18.515], [8.465, 4.947, 18.343], [1.257, 4.778, 18.876], [1.509, 7.893, 17.213], [5.307, 4.822, 17.542], [8.356, 3.424, 22.934], [1.728, 7.686, 19.151], [10.102, 5.814, 20.921], [4.522, 7.066, 19.173], [8.355, 1.981, 21.409], [0.174, 6.275, 16.936], [1.354, 3.421, 22.936], [3.097, 0.565, 20.922], [8.154, 1.668, 14.559], [3.105, 5.816, 20.923], [10.101, 0.565, 20.924], [3.349, 5.023, 19.022], [4.854, 8.672, 22.93], [6.602, 0.566, 20.923], [8.722, 6.945, 17.659], [5.216, 10.032, 18.817], [1.352, 0.613, 22.881], [6.607, 5.816, 20.919], [6.608, 3.094, 21.12], [3.103, 9.819, 22.507], [6.967, 9.348, 14.872], [5.253, 4.996, 14.278], [5.668, 5.157, 12.624], [6.715, 0.531, 15.004], [5.537, 6.575, 15.108], [7.682, 3.338, 13.996], [2.066, 10.196, 18.162], [3.55, 7.804, 13.308], [2.199, 0.92, 11.656], [3.814, 0.521, 15.088], [3.861, 3.974, 14.798], [4.833, 4.278, 20.014], [10.097, 8.817, 17.217], [9.655, 10.13, 17.247], [0.211, 3.258, 17.03], [6.982, 7.706, 15.303], [2.236, 3.925, 14.048], [1.462, 4.781, 16.982], [4.993, 0.972, 14.556], [8.548, 6.886, 15.368]]}, "structure_after_r2SCAN": {"cell_angstrom": [10.5, 10.5, 28.0], "elements": "O O O O O O O O O O Si O O Si O Si O Si Si Si O O Si O Si Si O O O O O O O O O Si Si Si Si O O O O Si Si Si Si O O O O O O Si O Si Si Si O Si Si O O O Si O O O O O O O Hf O O Hf O O O Hf Hf O Hf O Hf Hf Hf Hf O Hf O O Hf O O O Hf Hf Hf O O O O O O O O O O O O Hf Hf O Hf Hf O O O Hf O O Hf O O O O O Hf O O O O O O Hf O O Hf O O O O Hf O Al O Al O Al O O O B O O O B O Al Al Al O O", "tags": "00000010100110011001011100111000000101111111001101010010101110101011111111121122221111221121212211222221111222121122121111112121212212212211222211111111111111111111", "positions_angstrom": [[5.554, 1.892, 6.04], [6.562, 4.452, 5.532], [10.26, 9.547, 7.477], [0.335, 1.472, 8.596], [4.855, 10.169, 7.404], [3.696, 0.195, 5.064], [9.716, 4.645, 11.311], [0.95, 10.071, 5.15], [10.321, 6.804, 12.716], [6.982, 8.707, 7.505], [5.445, 3.518, 6.334], [1.478, 8.062, 14.893], [4.943, 1.448, 10.909], [2.313, 3.588, 5.968], [0.058, 5.784, 7.743], [3.486, 7.277, 9.438], [2.248, 5.067, 12.495], [0.138, 5.9, 6.128], [1.889, 1.726, 8.2], [4.399, 8.383, 11.918], [4.656, 7.613, 8.309], [2.034, 7.183, 8.73], [2.432, 8.883, 13.848], [7.963, 3.766, 9.494], [2.177, 0.62, 5.524], [10.296, 10.442, 8.806], [7.556, 3.54, 12.206], [1.57, 9.234, 12.547], [9.305, 2.126, 10.934], [8.821, 9.131, 5.446], [3.919, 3.954, 5.876], [5.776, 3.847, 7.924], [0.394, 7.495, 5.778], [2.238, 0.575, 7.132], [6.264, 9.827, 5.264], [5.81, 0.098, 11.047], [7.304, 8.705, 5.892], [3.37, 1.802, 10.78], [0.793, 6.19, 9.106], [9.287, 4.39, 14.471], [8.867, 10.46, 9.556], [6.276, 5.616, 9.902], [3.456, 8.436, 10.585], [2.652, 4.83, 10.959], [7.601, 5.665, 5.974], [6.919, 4.729, 8.728], [8.821, 0.606, 11.052], [4.974, 9.85, 12.212], [7.612, 5.646, 7.596], [3.696, 5.914, 10.316], [9.173, 5.46, 5.527], [10.016, 10.535, 12.0], [2.057, 3.175, 7.515], [10.387, 9.056, 5.934], [0.884, 9.865, 9.925], [5.102, 0.3, 5.92], [6.411, 6.147, 11.419], [5.566, 8.991, 8.27], [1.419, 4.913, 9.897], [1.067, 10.318, 11.482], [8.585, 3.545, 10.98], [7.103, 7.134, 5.437], [5.71, 7.577, 11.537], [1.957, 2.213, 5.101], [9.549, 6.249, 11.422], [1.336, 4.87, 5.618], [5.875, 9.68, 9.711], [7.976, 6.525, 11.663], [3.322, 3.374, 11.025], [10.184, 6.894, 10.074], [3.024, 1.5, 9.263], [7.31, 0.419, 11.592], [3.599, 9.464, 18.878], [3.52, 1.533, 16.032], [10.531, 0.96, 16.446], [1.496, 7.579, 21.197], [6.41, 4.012, 14.983], [8.349, 2.82, 19.074], [8.496, 6.213, 22.672], [10.246, 4.914, 22.301], [4.998, 2.33, 21.2], [4.998, 6.21, 22.669], [10.133, 2.638, 15.121], [8.552, 7.857, 19.192], [10.17, 4.044, 18.844], [10.369, 6.369, 14.582], [6.744, 10.162, 22.299], [6.749, 4.917, 22.3], [1.332, 2.665, 14.251], [6.712, 4.449, 18.952], [6.744, 8.69, 20.907], [8.565, 10.721, 17.622], [1.495, 2.328, 21.201], [3.057, 3.635, 17.355], [1.495, 9.019, 22.722], [8.494, 0.961, 22.676], [4.973, 7.179, 16.948], [1.81, 1.824, 17.347], [10.244, 10.164, 22.3], [3.247, 3.439, 20.915], [10.246, 3.44, 20.913], [8.493, 9.019, 22.719], [4.999, 3.77, 22.726], [1.142, 2.452, 19.079], [1.415, 5.141, 15.073], [2.952, 6.304, 17.015], [6.892, 7.854, 16.943], [4.992, 0.96, 22.672], [10.246, 8.69, 20.91], [3.246, 8.691, 20.91], [3.075, 10.224, 14.534], [8.495, 7.578, 21.194], [4.956, 3.076, 16.303], [5.747, 2.742, 18.364], [4.995, 7.578, 21.195], [3.247, 4.914, 22.302], [3.654, 8.727, 16.929], [1.497, 6.209, 22.67], [6.424, 1.501, 16.43], [6.884, 1.024, 18.341], [8.571, 5.286, 18.178], [1.389, 5.073, 18.711], [1.607, 8.187, 17.063], [5.387, 5.156, 17.405], [8.497, 3.771, 22.726], [1.851, 7.982, 18.998], [10.243, 6.161, 20.714], [4.663, 7.43, 18.992], [8.496, 2.327, 21.201], [0.274, 6.553, 16.8], [1.495, 3.768, 22.729], [3.238, 0.912, 20.715], [8.228, 1.922, 14.464], [3.246, 6.163, 20.715], [10.242, 0.912, 20.716], [3.476, 5.317, 18.845], [4.995, 9.018, 22.723], [6.743, 0.912, 20.715], [8.827, 7.277, 17.477], [5.312, 10.363, 18.653], [1.493, 0.959, 22.674], [6.748, 6.162, 20.712], [6.749, 3.441, 20.912], [3.244, 10.165, 22.3], [7.064, 9.608, 14.693], [5.322, 5.234, 14.213], [5.701, 5.286, 12.562], [6.781, 0.78, 14.832], [5.651, 6.831, 14.965], [7.743, 3.583, 13.911], [2.145, 10.493, 17.976], [3.614, 7.915, 13.263], [2.188, 1.024, 11.614], [3.906, 0.753, 14.914], [3.945, 4.211, 14.709], [4.98, 4.622, 19.856], [10.194, 9.11, 17.04], [9.75, 10.418, 17.064], [0.29, 3.554, 16.872], [7.086, 7.972, 15.125], [2.329, 4.14, 13.958], [1.577, 5.076, 16.839], [5.072, 1.195, 14.352], [8.652, 7.168, 15.2]]}, "run_times": ["melt and quench of 2 cells with the learned potential PET-MAD, 64 runs (164 atoms): 2,180 to 7,327 s each on 4 vCPUs (AMD EPYC, Intel Xeon).", "r²SCAN relaxation, 128 runs (164 atoms): 112 to 1,046 s each on 16 vCPUs (AMD EPYC, Intel Xeon).", "HSE06 single point, 4 runs (164 atoms): 366 to 703 s each on 16 vCPUs (AMD EPYC)."]}